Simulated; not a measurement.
{"formula": "AgCoO2", "space_group": "P6_3/mmc", "property": "point defect", "of": {"defect": "Ag vacancy", "site": ["Ag", "2a", 0, 0, 0]}, "method": {"name": "HSE06 supercell at one k-point, with the atoms held where r²SCAN left them after a search in PBEsol, and corrected for its size", "program": "VASP 6.6.1, with our DFT code for the band gap and the permittivities, and pydefect 0.10.1 for the correction"}, "notes": ["This method has missed carriers that trap themselves on low-spin Co in its oxides, so it may miss one on Co here, and a level near a band edge may in truth be deeper.", "The host's Co may turn high-spin beside a defect, which wasn't sought, so lower states may have been missed.", "HSE06 may make the gap of a non-magnetic compound of Co far too wide, as it does pyrite's by over 1 eV, so levels may lie nearer one edge or both than is given.", "The remaining notes are on the crystal's structure and ground state.", "r²SCAN puts Cu's and Ag's filled d levels too high, so such a compound's gap is typically 0.8 to 1.5 eV too narrow, and can close."], "caution": "Some of these results are doubtful; see the notes after them.", "values": {"host_band_gap_eV": 2.76, "stable_charges": null, "transition_levels": [{"charges": "0/-1", "above_valence_band_eV": null, "below_conduction_band_eV": null}]}, "structure": {"cell": {"a": 2.859, "c": 24.565}, "sites": [["Ag", "2a", 0, 0, 0], ["Ag", "2c", "1/3", "2/3", 0.25], ["Co", "4f", "1/3", "2/3", 0.625], ["O", "4e", 0, 0, 0.0861], ["O", "4f", "1/3", "2/3", 0.1639]], "relaxed_in": "r²SCAN", "starting_structure": "a calculated one from the Materials Project"}, "ground_state": {"method": "r²SCAN", "program": "our DFT code", "energy_above_hull_meV_per_atom": 0, "magnetic_order": "none"}, "notes_on_the_results": {"notes": ["Charges from +1 to −1 were calculated, in a supercell of 144 atoms whose images lie 8.6 Å apart. There, at one mean-value k-point, away from Γ, VASP relaxed ten defect structures with PBEsol, and then, with r²SCAN, the best at each charge that the defect held. A relaxation stops, often at its first step in the second functional, once it is predicted to gain under 4 meV more in the first or 8 meV in the second, and that gain is counted. One that runs out of steps may have up to 50 meV left. The size correction (after Kumagai and Oba) uses a static permittivity of 11.2 to 13.1 by axis. Of two sites it is on the one that is lowest at a charge of −1, by 0.00 eV in PBEsol. Its other charges were started only there, and on another site its levels may differ.", "VASP then ran HSE06 on two of the defect's structures and on the perfect cell, with the atoms held. Those are the states that were stable in r²SCAN or might become so, and the hybrid hasn't tested any other charge. The valence-band top is the perfect cell's highest level, moved by r²SCAN's step from its k-point to the true top, and the gap of 2.8 eV is HSE06's by our DFT code.", "The study in r²SCAN has these doubts. At a charge of 0 no state was found that holds the hole tightly, but it may well trap itself on Co, so that charge's energy and levels aren't settled. The hybrid ran only on its structures, so a level beside a charge of 0 isn't settled here either.", "A carrier that is widely spread in r²SCAN isn't shown to be localised in the hybrid. In so small a cell its exchange with itself and the size correction then make its level too deep, so that isn't settled. In our tests such acceptors came out 0.15 to 0.35 eV deeper than measured.", "As the Fermi level rises through the gap, the defect's charge seems to go from 0 to −1. (0/−1) isn't settled, and came out 0.37 eV above the valence-band top and 2.38 eV below the conduction-band bottom. No positive state was found to be stable in the gap.", "Counting from the valence-band top, the study from r²SCAN's energies, in the same gap, has (0/−1) at 0.12 eV. Not all of that study's levels are settled.", "At a charge of −1, its 2 nearest O (at first 2.12 Å away) move by under 0.05 Å on average. At a charge of 0, with one unpaired electron and 43% of the atoms' spin on six Ag, its 2 nearest O (at first 2.12 Å away) move by under 0.05 Å on average."], "on_the_method": {"known_error": "This sort of defect wasn't checked systematically, but donors' levels deeper than 0.1 eV were 0.3 eV from measured ones on average, and anion vacancies' 0.5 eV."}}, "run_times": {"this_property": ["Our DFT code, r²SCAN single point (16 atoms, 64 k-points): 5 s on 4 vCPUs (AMD EPYC).", "Our DFT code, HSE06 single point with band energies (16 atoms, 200 k-points, bands at 4 k-points): 2.2 min on 16 vCPUs (Intel Xeon).", "Our DFT code, r²SCAN single point with band energies (16 atoms, 200 k-points, bands at 4 k-points): 9 s on 4 vCPUs (AMD EPYC).", "Our DFT code, r²SCAN DFPT Γ-point phonons, permittivity and Born charges with their ground state (16 atoms, 242 k-points, further k-points of its own for the field's response): 3.3 min on 16 vCPUs (Intel Xeon).", "pydefect, finite-size charge corrections, 14 runs: 2 to 7 s each on 4 vCPUs, summing to 40 s.", "Its runs, timed or not, include those on the perfect crystal, and the semilocal search for the defect's structures."]}}